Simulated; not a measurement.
{"material": "PbHf₀.₂₅Sn₀.₇₅O₃/KNbO₃ on PbHf₀.₂₅Sn₀.₇₅O₃(001)", "family": "junctions of perovskite oxides", "design": {"substrate": "PbHf0.25Sn0.75O3", "face": "001", "first": "PbHf0.25Sn0.75O3", "second": "KNbO3"}, "junction": "PbHf₀.₂₅Sn₀.₇₅O₃/KNbO₃ on PbHf₀.₂₅Sn₀.₇₅O₃(001)", "structure": "perovskite", "substrate": "PbHf₀.₂₅Sn₀.₇₅O₃", "face": "(001)", "method": {"program": "dft", "version": "0.2.0 for most permittivities and relaxations of superlattices", "settings": "PAW at 520 eV. Each layer is relaxed in r²SCAN as a strained bulk crystal. Its band edges are those of a dielectric-dependent hybrid, which is PBE0 with its share of exact exchange set once to the inverse of the layer's electronic permittivity in r²SCAN. r²SCAN adds the shifts from a finer k-mesh and from spin–orbit coupling. The potentials at the atoms of an r²SCAN superlattice line up the two layers, whose middles are held while the interfaces relax, and the barriers are the mean of its two interfaces'."}, "check_against_measurements": {"summary": "The barrier for holes was compared with five measured junctions (Schafranek et al., 2011; Treske et al., 2015; Baniecki et al., 2017; Kim et al., 2019; Hoffmann et al., 2026), which are too few for a verdict. Two of the five are photoemission values that their authors think 0.3 and 0.4 eV too small, and two more junctions were left out since laboratories disagree. Its mean error was 0.58 eV in a value, more than the measured values' mean size of 0.34 eV, and 0.43 eV in a change between two junctions, which beats predicting no change (0.73 eV) only through one of the five. Two barriers calculated as 1.1 eV were measured as 0.16 and 0.30 eV, and one calculated as −0.54 eV as 0.15 eV. HSE06, which hadn't been chosen beforehand, did better on the same five, with 0.37 eV in a value and 0.16 eV in a change. The barrier for electrons did worse than predicting no change, with a mean error of 1.2 eV on six junctions, whose values were derived from valence offsets and gaps, or from tunnelling fits that their authors call underestimates (Kim et al., 2017 and 2019; Cho et al., 2021). Alloys and the gaps are unchecked.", "properties": {"barrier for holes": {"bar": "missed, with too few cases, an error in a change of 0.43 eV, against a bar of 0.35 and 0.73 for predicting no change, and an error in a value of 0.58 eV, against a bar of 0.17", "least_change_taken_as_resolved": "0.75 eV"}}, "failed": {"barrier for electrons": "an error in a change of 0.83 eV, against a bar of 0.13 and 0.27 for predicting no change"}}, "warnings": "An alloy is one small ordered cell, the interfaces are undoped, and the atoms don't vibrate. Whether a layer could be grown, or would relax its strain, separate or take another structure, is untested. Each bulk layer keeps a centre of inversion, so a ferroelectric is calculated unpolarised. The superlattice's free planes can polarise. In five junctions with a titanate, barring their moves in the plane changed the r²SCAN line-up by up to 0.05 eV. Relaxed in the DFT code's r²SCAN, eleven alloys' lattice constants lay from 0.1% below to 0.8% above the interpolated ones, so an alloy's strains can be out by that much. Two B cations in equal amounts are in rock-salt order, whose gap may be far from a random alloy's. The layers share an AO plane at one interface and a BO₂ plane at the other, and the barriers are the mean of the two. Those planes leave no charge even where the cations' valences differ, so any electron gas is left out.", "definitions": "The barrier for electrons is the second layer's conduction edge less the first's, and that for holes is the first's valence edge less the second's. Of the four methods, the last is the result, and the only one that the check against measurements speaks of. The substrate only sets the lattice in the plane. Strain is positive under tension, against a lattice that in an alloy is interpolated linearly between calculated ones.", "barriers_from_the_first_layer_into_the_second_eV": {"r²SCAN": {"electrons": -1.495, "holes": 0.176}, "HSE06": {"electrons": -1.497, "holes": 0.33}, "dielectric-dependent hybrid": {"electrons": -1.473, "holes": 0.239}, "that hybrid with spin–orbit coupling": {"electrons": -1.286, "holes": 0.222}}, "calculated_alignment": "staggered (type II)", "layers": [{"material": "PbHf₀.₂₅Sn₀.₇₅O₃", "is_an_ordered_model_of_an_alloy": true, "strains_along_the_cell_vectors_in_the_plane_percent": [0.0, 0.0], "principal_strains_in_the_plane_percent": [0.0, 0.0], "strain_along_the_growth_percent": -0.19, "mean_bonds_A": {"Hf–O": 2.078, "Sn–O": 2.067}, "mean_B_O_B_angles_degrees": {"in the plane": 160.8, "across the plane": 159.9}, "electronic_permittivity_r2scan": 5.59, "share_of_exact_exchange": 0.179, "orbitals_of_the_edges_r2scan": {"valence": {"O 2p": 0.767, "Pb 6s": 0.221}, "conduction": {"O 2s": 0.153, "O 2p": 0.241, "Hf 6s": 0.005, "Hf 5d": 0.019, "Sn 5s": 0.308, "Pb 6s": 0.018, "Pb 6p": 0.255}}, "gap_eV": {"r²SCAN": 3.132, "HSE06": 3.845, "dielectric-dependent hybrid": 4.002, "that hybrid with spin–orbit coupling": 3.796}, "structure_before_relaxing_A": {"symbols": ["O", "O", "O", "O", "O", "O", "O", "O", "O", "O", "O", "O", "Hf", "Sn", "Sn", "Sn", "Pb", "Pb", "Pb", "Pb"], "cell": [[5.773, 0.0, 0.0], [0.0, 5.773, 0.0], [0.0, 0.0, 8.164]], "positions": [[1.298925, 1.587575, -0.204106], [4.185425, 1.298925, 0.204106], [1.587575, 4.474075, -0.204106], [4.474075, 4.185425, 0.204106], [0.288641, 0.0, 2.041], [2.597859, 2.8865, 2.041], [1.298925, 1.587575, 4.286106], [4.185425, 1.298925, 3.877894], [1.587575, 4.474075, 4.286106], [4.474075, 4.185425, 3.877894], [-0.288641, 0.0, 6.123], [3.175141, 2.8865, 6.123], [0.0, 0.0, 0.0], [2.8865, 2.8865, 0.0], [0.0, 0.0, 4.082], [2.8865, 2.8865, 4.082], [2.8865, 0.0, 2.041], [0.0, 2.8865, 2.041], [2.8865, 0.0, 6.123], [0.0, 2.8865, 6.123]]}, "structure_after_relaxing_A": {"symbols": ["O", "O", "O", "O", "O", "O", "O", "O", "O", "O", "O", "O", "Hf", "Sn", "Sn", "Sn", "Pb", "Pb", "Pb", "Pb"], "cell": [[5.773, 0.0, 0.0], [0.0, 5.773, 0.0], [-0.001557, 0.022695, 8.148614]], "positions": [[1.331125, 1.590728, 7.88663], [4.198123, 1.329115, 0.265422], [1.573321, 4.46658, 7.883193], [4.440318, 4.204967, 0.261984], [0.333475, 0.023279, 2.055422], [2.502847, 2.946049, 2.050385], [1.272109, 1.62582, 4.35693], [4.154251, 1.285309, 3.781767], [1.617192, 4.510386, 4.366847], [4.499334, 4.169874, 3.791684], [5.437968, -0.000584, 6.093193], [3.268596, 2.849645, 6.098229], [-0.0, 0.0, -0.0], [2.8865, 2.8865, 0.0], [-0.000778, 0.011347, 4.074307], [2.885722, 2.897847, 4.074307], [2.930627, -0.07507, 2.041879], [-0.036187, 2.828828, 2.045858], [2.840816, 0.097765, 6.106735], [0.03463, 2.966867, 6.102757]]}}, {"material": "KNbO₃", "is_an_ordered_model_of_an_alloy": false, "strains_along_the_cell_vectors_in_the_plane_percent": [2.14, 2.14], "principal_strains_in_the_plane_percent": [2.14, 2.14], "strain_along_the_growth_percent": -0.77, "mean_bonds_A": {"Nb–O": 2.022}, "mean_B_O_B_angles_degrees": {"in the plane": 180.0, "across the plane": 180.0}, "electronic_permittivity_r2scan": 5.86, "share_of_exact_exchange": 0.171, "orbitals_of_the_edges_r2scan": {"valence": {"O 2p": 1.0}, "conduction": {"Nb 4d": 1.0}}, "gap_eV": {"r²SCAN": 1.813, "HSE06": 2.678, "dielectric-dependent hybrid": 2.767, "that hybrid with spin–orbit coupling": 2.732}, "structure_before_relaxing_A": {"symbols": ["O", "O", "O", "O", "O", "O", "O", "O", "O", "O", "O", "O", "Nb", "Nb", "Nb", "Nb", "K", "K", "K", "K"], "cell": [[5.773, 0.0, 0.0], [0.0, 5.773, 0.0], [0.0, 0.0, 7.891069]], "positions": [[1.298925, 1.587575, -0.197305], [4.185425, 1.298925, 0.197305], [1.587575, 4.474075, -0.197305], [4.474075, 4.185425, 0.197305], [0.288609, 0.0, 1.972767], [2.597891, 2.8865, 1.972767], [1.298925, 1.587575, 4.142839], [4.185425, 1.298925, 3.74823], [1.587575, 4.474075, 4.142839], [4.474075, 4.185425, 3.74823], [-0.288609, 0.0, 5.918302], [3.175109, 2.8865, 5.918302], [0.0, 0.0, 0.0], [2.8865, 2.8865, 0.0], [0.0, 0.0, 3.945534], [2.8865, 2.8865, 3.945534], [2.8865, 0.0, 1.972767], [0.0, 2.8865, 1.972767], [2.8865, 0.0, 5.918302], [0.0, 2.8865, 5.918302]]}, "structure_after_relaxing_A": {"symbols": ["O", "O", "O", "O", "O", "O", "O", "O", "O", "O", "O", "O", "Nb", "Nb", "Nb", "Nb", "K", "K", "K", "K"], "cell": [[5.773, 0.0, 0.0], [0.0, 5.773, 0.0], [0.0, 0.0, 7.930423]], "positions": [[1.443215, 1.443285, 7.929792], [4.329715, 1.443215, 0.000631], [1.443285, 4.329785, 7.929792], [4.329785, 4.329715, 0.000631], [0.000647, 0.000507, 1.982606], [2.885853, 2.887007, 1.982606], [1.443215, 1.443285, 3.965843], [4.329715, 1.443215, 3.96458], [1.443285, 4.329785, 3.965843], [4.329785, 4.329715, 3.96458], [5.772353, -0.000507, 5.947817], [2.887147, 2.885993, 5.947817], [0.0, 0.0, 0.0], [2.8865, 2.8865, 0.0], [0.0, 0.0, 3.965212], [2.8865, 2.8865, 3.965212], [2.886702, 0.000729, 1.982606], [-0.000202, 2.887229, 1.982606], [2.886298, -0.000729, 5.947817], [0.000202, 2.885771, 5.947817]]}}], "superlattice": {"thicknesses_A": {"KNbO₃": 21.8, "PbHf₀.₂₅Sn₀.₇₅O₃": 26.5}, "atoms_held": [1, 3, 6, 8, 11, 14, 17, 20, 23, 26, 29, 31, 34, 36, 39, 42, 45, 48, 51, 53, 56, 59, 63, 66, 70, 73, 76, 79, 82, 85, 89, 92, 95, 98, 102, 105, 108, 111, 115, 118], "structure_before_relaxing_A": {"symbols": ["O", "O", "O", "O", "O", "O", "O", "O", "O", "O", "O", "O", "O", "O", "O", "O", "O", "O", "O", "O", "O", "O", "O", "O", "O", "O", "O", "O", "O", "O", "O", "O", "O", "Nb", "Nb", "Nb", "Nb", "Nb", "Nb", "Nb", "Nb", "Nb", "Nb", "Nb", "K", "K", "K", "K", "K", "K", "K", "K", "K", "K", "K", "O", "O", "O", "O", "O", "O", "O", "O", "O", "O", "O", "O", "O", "O", "O", "O", "O", "O", "O", "O", "O", "O", "O", "O", "O", "O", "O", "O", "O", "O", "O", "O", "O", "O", "O", "O", "O", "O", "O", "Hf", "Hf", "Hf", "Sn", "Sn", "Sn", "Sn", "Sn", "Sn", "Sn", "Sn", "Sn", "Sn", "Pb", "Pb", "Pb", "Pb", "Pb", "Pb", "Pb", "Pb", "Pb", "Pb", "Pb", "Pb", "Pb"], "cell": [[5.773, 0.0, 0.0], [0.0, 5.773, 0.0], [-0.00506, 0.073759, 48.291659]], "positions": [[1.438155, 1.517044, 48.291028], [1.443215, 1.443285, 7.929792], [1.443215, 1.443285, 15.860215], [4.329715, 1.443215, 7.931054], [4.329715, 1.443215, 15.861477], [1.438225, 4.403544, 48.291028], [1.443285, 4.329785, 7.929792], [1.443285, 4.329785, 15.860215], [4.329785, 4.329715, 7.931054], [4.329785, 4.329715, 15.861477], [0.000647, 5.773507, 1.982606], [0.000647, 5.773507, 9.913029], [0.000647, 5.773507, 17.843452], [2.885853, 2.887007, 1.982606], [2.885853, 2.887007, 9.913029], [2.885853, 2.887007, 17.843452], [1.443215, 1.443285, 3.965843], [1.443215, 1.443285, 11.896266], [1.443215, 1.443285, 19.826689], [4.329715, 1.443215, 3.96458], [4.329715, 1.443215, 11.895003], [4.329715, 1.443215, 19.825426], [1.443285, 4.329785, 3.965843], [1.443285, 4.329785, 11.896266], [1.443285, 4.329785, 19.826689], [4.329785, 4.329715, 3.96458], [4.329785, 4.329715, 11.895003], [4.329785, 4.329715, 19.825426], [5.772353, 5.772493, 5.947817], [-0.000647, 5.772493, 13.87824], [2.887147, 2.885993, 5.947817], [2.887147, 2.885993, 13.87824], [2.887147, 2.885993, 21.808663], [-0.0, -0.0, -0.0], [-0.0, 5.773, 7.930423], [-0.0, 5.773, 15.860846], [2.8865, 2.8865, 7.930423], [2.8865, 2.8865, 15.860846], [-0.0, 5.773, 3.965212], [-0.0, 5.773, 11.895635], [-0.0, 5.773, 19.826058], [2.8865, 2.8865, 3.965212], [2.8865, 2.8865, 11.895635], [2.8865, 2.8865, 19.826058], [2.886702, 5.773729, 1.982606], [2.886702, 5.773729, 9.913029], [2.886702, 5.773729, 17.843452], [-0.000202, 2.887229, 1.982606], [-0.000202, 2.887229, 9.913029], [-0.000202, 2.887229, 17.843452], [2.886298, 5.772271, 5.947817], [2.886298, 5.772271, 13.87824], [0.000202, 2.885771, 5.947817], [0.000202, 2.885771, 13.87824], [0.000202, 2.885771, 21.808663], [1.332293, 1.573707, 23.583833], [1.330736, 1.596402, 31.732447], [1.329179, 1.619097, 39.881061], [4.197734, 1.334789, 24.111239], [4.196177, 1.357484, 32.259853], [4.19462, 1.380179, 40.408467], [4.198123, 1.329115, 0.265422], [1.574489, 4.449559, 23.580396], [1.572932, 4.472254, 31.72901], [1.571375, 4.494949, 39.877624], [4.439929, 4.210641, 24.107801], [4.438372, 4.233336, 32.256415], [4.436815, 4.256031, 40.405029], [4.440318, 4.204967, 0.261984], [0.333086, 5.801953, 25.901239], [0.331529, 5.824648, 34.049853], [0.329972, 0.074343, 42.198467], [2.502458, 2.951723, 25.896202], [2.500901, 2.974418, 34.044816], [2.499344, 2.997113, 42.19343], [1.27172, 1.631494, 28.202747], [1.270163, 1.654189, 36.351361], [1.268606, 1.676884, 44.499975], [4.153862, 1.290983, 27.627584], [4.152305, 1.313678, 35.776198], [4.150748, 1.336373, 43.924812], [1.616803, 4.51606, 28.212664], [1.615246, 4.538755, 36.361278], [1.613689, 4.56145, 44.509892], [4.498945, 4.175548, 27.637501], [4.497388, 4.198243, 35.786115], [4.495831, 4.220938, 43.934729], [5.439136, 5.755395, 21.790396], [5.437579, 5.77809, 29.93901], [5.436022, 5.800785, 38.087624], [5.434465, 5.82348, 46.236238], [3.268207, 2.855319, 29.944046], [3.26665, 2.878014, 38.09266], [3.265093, 2.900709, 46.241274], [-0.000389, 5.778674, 23.845817], [-0.001946, 5.801369, 31.994431], [-0.003503, 5.824064, 40.143045], [2.886111, 2.892174, 23.845817], [2.884554, 2.914869, 31.994431], [2.882997, 2.937564, 40.143045], [2.8865, 2.8865, -0.0], [-0.001167, 5.790021, 27.920124], [-0.002724, 5.812716, 36.068738], [-0.004281, 5.835411, 44.217352], [2.885333, 2.903521, 27.920124], [2.883776, 2.926216, 36.068738], [2.882219, 2.948911, 44.217352], [2.930238, 5.703604, 25.887696], [2.928681, 5.726299, 34.03631], [2.927124, 5.748994, 42.184924], [5.736424, 2.834502, 25.891675], [5.734867, 2.857197, 34.040289], [5.73331, 2.879892, 42.188903], [2.841984, 0.080744, 21.803938], [2.840427, 0.103439, 29.952552], [2.83887, 0.126134, 38.101166], [2.837313, 0.148829, 46.24978], [0.034241, 2.972541, 29.948574], [0.032684, 2.995236, 38.097188], [0.031127, 3.017931, 46.245802]]}, "structure_after_relaxing_A": {"symbols": ["O", "O", "O", "O", "O", "O", "O", "O", "O", "O", "O", "O", "O", "O", "O", "O", "O", "O", "O", "O", "O", "O", "O", "O", "O", "O", "O", "O", "O", "O", "O", "O", "O", "Nb", "Nb", "Nb", "Nb", "Nb", "Nb", "Nb", "Nb", "Nb", "Nb", "Nb", "K", "K", "K", "K", "K", "K", "K", "K", "K", "K", "K", "O", "O", "O", "O", "O", "O", "O", "O", "O", "O", "O", "O", "O", "O", "O", "O", "O", "O", "O", "O", "O", "O", "O", "O", "O", "O", "O", "O", "O", "O", "O", "O", "O", "O", "O", "O", "O", "O", "O", "Hf", "Hf", "Hf", "Sn", "Sn", "Sn", "Sn", "Sn", "Sn", "Sn", "Sn", "Sn", "Sn", "Pb", "Pb", "Pb", "Pb", "Pb", "Pb", "Pb", "Pb", "Pb", "Pb", "Pb", "Pb", "Pb"], "cell": [[5.773, 0.0, 0.0], [0.0, 5.773, 0.0], [-0.00506, 0.073759, 48.291659]], "positions": [[1.428962, 1.468463, 48.12599], [1.443215, 1.443285, 7.929792], [1.407914, 1.412889, 15.853936], [4.329715, 1.443215, 7.931054], [4.29608, 1.470802, 15.867597], [1.42074, 4.439482, 48.108251], [1.443285, 4.329785, 7.929792], [1.408312, 4.356558, 15.849661], [4.329785, 4.329715, 7.931054], [4.296039, 4.301004, 15.863623], [0.04576, 5.765291, 1.962848], [0.000647, 5.773507, 9.913029], [-0.031051, 5.762795, 17.837274], [2.800092, 2.88863, 2.027767], [2.885853, 2.887007, 9.913029], [2.808765, 2.890919, 17.827364], [1.406213, 1.410525, 3.990895], [1.443215, 1.443285, 11.896266], [1.417388, 1.406204, 19.842073], [4.304585, 1.466259, 3.952208], [4.329715, 1.443215, 11.895003], [4.29569, 1.464365, 19.747951], [1.407474, 4.362832, 3.995016], [1.443285, 4.329785, 11.896266], [1.414559, 4.355078, 19.856147], [4.304687, 4.307137, 3.9549], [4.329785, 4.329715, 11.895003], [4.291048, 4.310668, 19.775662], [5.739603, 5.773713, 5.952606], [-0.000647, 5.772493, 13.87824], [2.872099, 2.885619, 5.951555], [2.887147, 2.885993, 13.87824], [2.96047, 2.805328, 21.755936], [-0.03034, 0.019108, 0.01972], [0.0, 5.773, 7.930423], [0.187051, 5.770965, 15.857792], [2.8865, 2.8865, 7.930423], [3.071607, 2.886306, 15.862821], [0.188607, 5.772813, 3.98863], [0.0, 5.773, 11.895635], [0.181165, 5.773445, 19.809684], [3.077237, 2.887054, 3.950802], [2.8865, 2.8865, 11.895635], [3.07579, 2.894861, 19.807609], [2.930739, 5.774885, 1.983232], [2.886702, 5.773729, 9.913029], [2.98081, 5.774282, 17.822729], [0.057041, 2.894704, 1.979486], [-0.000202, 2.887229, 9.913029], [0.097893, 2.884913, 17.830102], [2.938472, 5.773279, 5.971558], [2.886298, 5.772271, 13.87824], [0.046871, 2.886257, 5.973299], [0.000202, 2.885771, 13.87824], [0.06529, 2.913041, 21.815576], [1.351221, 1.555093, 23.761243], [1.330736, 1.596402, 31.732447], [1.325334, 1.623519, 39.904795], [4.154675, 1.27896, 23.92357], [4.196177, 1.357484, 32.259853], [4.187862, 1.376709, 40.398752], [4.385873, 1.425773, 0.033496], [1.641093, 4.505222, 23.661035], [1.572932, 4.472254, 31.72901], [1.573731, 4.500082, 39.89187], [4.453513, 4.199961, 23.988721], [4.438372, 4.233336, 32.256415], [4.438754, 4.253978, 40.388612], [4.368537, 4.361101, 0.010228], [0.281062, 5.732268, 25.905134], [0.331529, 5.824648, 34.049853], [0.302793, 0.068082, 42.205689], [2.558647, 3.046495, 25.902962], [2.500901, 2.974418, 34.044816], [2.52284, 3.014527, 42.195975], [1.222692, 1.685744, 28.114299], [1.270163, 1.654189, 36.351361], [1.193157, 1.746075, 44.419799], [4.114927, 1.252682, 27.659325], [4.152305, 1.313678, 35.776198], [4.085426, 1.269757, 44.012638], [1.662569, 4.560574, 28.180477], [1.615246, 4.538755, 36.361278], [1.683662, 4.631347, 44.449849], [4.569374, 4.111201, 27.709315], [4.497388, 4.198243, 35.786115], [4.567074, 4.144871, 44.05802], [5.56582, 5.784227, 21.743629], [5.449176, 5.784926, 29.939697], [5.436022, 5.800785, 38.087624], [5.557683, 5.811775, 46.26348], [3.255819, 2.841924, 29.948282], [3.26665, 2.878014, 38.09266], [3.167611, 2.876364, 46.248458], [0.044686, 5.772468, 23.841662], [-0.001946, 5.801369, 31.994431], [-0.019543, 5.823048, 40.140674], [2.883293, 2.895122, 23.8388], [2.884554, 2.914869, 31.994431], [2.88945, 2.9393, 40.138935], [2.885178, 2.898717, -0.001366], [-0.015024, 5.794216, 27.922816], [-0.002724, 5.812716, 36.068738], [0.00242, 5.83832, 44.2279], [2.90262, 2.900871, 27.927077], [2.883776, 2.926216, 36.068738], [2.864507, 2.945782, 44.220807], [2.855641, 5.651515, 25.851819], [2.928681, 5.726299, 34.03631], [2.880875, 5.742903, 42.192952], [5.793831, 2.863541, 25.895635], [5.734867, 2.857197, 34.040289], [5.769847, 2.869004, 42.211314], [3.033936, 0.119528, 21.950957], [2.85397, 0.108243, 29.958214], [2.83887, 0.126134, 38.101166], [2.860533, 0.140459, 46.294562], [0.020725, 2.982953, 29.930959], [0.032684, 2.995236, 38.097188], [-0.066263, 3.049604, 46.278402]]}}, "run_times": ["r²SCAN relaxation of a strained layer in the DFT code, 4 runs (20 atoms): 38 to 64 s each on 16 vCPUs (AMD EPYC, Intel Xeon).", "r²SCAN bands and permittivity of a strained layer in the DFT code, 2 runs (20 atoms): 93 to 235 s each on 16 vCPUs (AMD EPYC, Intel Xeon).", "r²SCAN, HSE06, dielectric-dependent hybrid and spin–orbit levels of a strained layer in the DFT code, 2 runs (20 atoms): 151 to 293 s each on 16 vCPUs (AMD EPYC, Intel Xeon).", "r²SCAN relaxation of the superlattice (120 atoms): 536 s on 16 vCPUs (Intel Xeon)."]}